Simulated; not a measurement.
{"formula": "MgMoO4", "space_group": "C2/m", "property": "point defect", "of": {"defect": "interstitial O"}, "method": {"name": "HSE06 supercell at one k-point, with the atoms held where r²SCAN left them after a search in PBEsol, and corrected for its size", "program": "VASP 6.6.1, with our DFT code for the band gap and the permittivities, and pydefect 0.10.1 for the correction", "known_error": "This sort of defect wasn't checked systematically, but donors' levels deeper than 0.1 eV were 0.3 eV from measured ones on average, and anion vacancies' 0.5 eV."}, "notes": ["Charges from +2 to −2 were calculated, in a supercell of 96 atoms whose images lie 10.6 Å apart. There, at one mean-value k-point, away from Γ, VASP relaxed 17 defect structures with PBEsol, and then, with r²SCAN, the best at each charge that the defect held. A relaxation stops, often at its first step in the second functional, once it is predicted to gain under 4 meV more in the first or 8 meV in the second, and that gain is counted. One that runs out of steps may have up to 50 meV left. The size correction (after Kumagai and Oba) uses a static permittivity of 6.8 to 7.3 by axis.", "Each charge's spin was chosen in PBEsol, at a k-point that splits degenerate levels, so a higher one may be the true one. Only its likeliest places were calculated, so a lower one may have been missed. Only the nearest neighbours are listed, so longer bonds may be left out.", "The remaining notes are on the crystal's structure and ground state.", "In a wide-gap oxide of Ti, V, Nb, Ta, Mo or W, the gap in r²SCAN is typically 0 to 15% below the measured edge of absorption, by our tests."], "caution": "Some of these results are doubtful; see the notes after them.", "structure": {"cell": {"a": 10.289, "b": 9.276, "c": 7.042, "beta": 107.12}, "sites": [["Mg", "4g", 0, 0.1793, 0], ["Mg", "4i", 0.201, 0, 0.3579], ["Mo", "4h", 0, 0.2496, 0.5], ["Mo", "4i", 0.2697, 0, 0.905], ["O", "4i", 0.1407, 0, 0.0392], ["O", "4i", 0.1995, 0, 0.6453], ["O", "8j", 0.0417, 0.1527, 0.3037], ["O", "8j", 0.1343, 0.3441, 0.0282], ["O", "8j", 0.1419, 0.3555, 0.6084]], "relaxed_in": "r²SCAN", "starting_structure": "a measured one from the Crystallography Open Database"}, "values": {"host_band_gap_eV": 5.2, "stable_charges": [2, 1, 0, -2], "transition_levels": [{"charges": "+2/+1", "above_valence_band_eV": 0.41, "below_conduction_band_eV": 4.79}, {"charges": "+1/0", "above_valence_band_eV": 1.73, "below_conduction_band_eV": 3.46}, {"charges": "0/-2", "above_valence_band_eV": 3.2, "below_conduction_band_eV": 1.99}]}, "ground_state": {"method": "r²SCAN", "program": "our DFT code", "energy_above_hull_meV_per_atom": 0, "magnetic_order": "none"}, "notes_on_the_results": {"notes": ["VASP then ran HSE06 on five of the defect's structures and on the perfect cell, with the atoms held. Those are the states that were stable in r²SCAN or might become so, and the hybrid hasn't tested any other charge. The valence-band top is the perfect cell's highest level, moved by r²SCAN's step from its k-point to the true top, and the gap of 5.2 eV is HSE06's by our DFT code.", "As the Fermi level rises through the gap, the defect's charge goes from +2 to +1, then 0, then −2. (+2/+1) lies 0.41 eV above the valence-band top and 4.79 eV below the conduction-band bottom. (+1/0) lies 1.73 eV above the valence-band top and 3.46 eV below the conduction-band bottom. (0/−2) lies 3.20 eV above the valence-band top and 1.99 eV below the conduction-band bottom. It takes more than one electron at once (negative U), and there the charge −1 lies 0.17 eV higher.", "Counting from the valence-band top, the study from r²SCAN's energies, in the same gap, has (+2/+1) at 0.36 eV; (+1/0) at 1.67 eV; (0/−2) at 3.04 eV.", "At a charge of −2, it has 1 Mo at 1.77 Å. At a charge of 0, it has 1 O at 1.53 Å. At a charge of +1, with one unpaired electron and 93% of the atoms' spin on two O, it has 1 O at 1.34 Å. At a charge of +2, it has 2 O at 1.43 to 1.54 Å.", "At a charge of 0, HSE06 leaves a force of 1.6 eV/Å, net of any in the perfect cell, on an atom, so that state might gain up to some tenths of an eV by relaxing.", "In the study in r²SCAN, the last hole at a charge of +2 is bound hardly more deeply, if at all, than one that traps itself in the perfect crystal, which gains 0.75 eV with its self-interaction avoided. So it may belong or pass to the host, and that charge may not be stable. In such a compound of Mo, HSE06's gap may be too wide as well as too narrow, and the levels' depths err with it."]}, "run_times": {"this_property": ["Our DFT code, r²SCAN single point (24 atoms, 36 k-points): 21 s on 4 vCPUs (Intel Xeon Platinum 8259CL).", "Our DFT code, HSE06 single point with band energies (24 atoms, 18 k-points, bands at 5 k-points): 87 s on 16 vCPUs (AMD EPYC).", "Our DFT code, r²SCAN single point with band energies (24 atoms, 75 k-points, bands at 4 k-points): 7 s on 16 vCPUs (AMD EPYC).", "Our DFT code, r²SCAN DFPT Γ-point phonons, permittivity and Born charges with their ground state (24 atoms, 36 k-points, further k-points of its own for the field's response): 3.5 min on 4 vCPUs (Intel Xeon Platinum 8375C).", "pydefect, finite-size charge corrections, 20 runs: 2 to 5 s each on 4 vCPUs, summing to 54 s.", "Its runs, timed or not, include those on the perfect crystal, and the semilocal search for the defect's structures."]}}